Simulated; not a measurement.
{"formula": "Cu(H2PO2)2", "space_group": "Pbca", "property": "orbital make-up of the electronic states", "method": {"name": "r²SCAN+rVV10, with Löwdin's projections of the states", "program": "our DFT code", "known_error": "In our tests on 61 crystals, our DFT code and VASP agreed within 0.05 eV on a centre and 1 point on a share nine times in ten, but another choice of orbitals often changes a share by 10 to 60% of itself, and typically moves a centre by 0.1 eV, or by 0.3 for an early metal's d and 0.7 for a metal's p."}, "notes": ["Our DFT code projects the states on free atoms' orbitals, made orthogonal by Löwdin's method, and our own script averages over energy, so counts and shares are approximate.", "A shell's centre is the mean energy of the middle 80% of its filled states, over all its element's atoms, and its marks are the means around their 10% and 90% points. Its count includes its share of the bonds, so a formally empty shell has one too.", "What a shell has below the lowest energy that is counted, as in the 2s bands of N, O and F, is left out, so its count can be short.", "Energies are from the valence-band top, and states are counted down to −12 eV. A shell may have gaps between its marks, so its centre is a mean and needn't be a level. Weight in a distant band can pull a mark far out, and the centre too.", "The shares of the highest filled and the lowest empty state are means over any states that are degenerate with them. Those within 0.3 eV can differ, since a flatter band nearby can outweigh that state.", "The rest of the states lies in shells that aren't named, such as most elements' outer s, or in no orbital, as between the atoms. Most metals' empty p shells aren't projected on, so their neighbours' counts and shares take in part of that weight.", "The remaining notes are on the crystal's structure and ground state.", "r²SCAN binds monovalent Cu in oxides too weakly against divalent Cu and the metal, by about 0.1 eV for each Cu atom in our test against measurement. So it makes Cu₂O unstable against CuO and Cu, though the real one is stable.", "Without a U, the gap in r²SCAN+rVV10 of a compound with moments on an open d shell can be several times too narrow.", "r²SCAN+rVV10 can choose the wrong magnetic order, or give one to a crystal that really has none."], "caution": "The crystal's structure or ground state is in some doubt; see the notes after the results.", "structure": {"cell": {"a": 5.242, "b": 6.187, "c": 13.933}, "sites": [["Cu", "4a", 0, 0, 0], ["H", "8c", 0.0135, 0.2224, 0.2828], ["H", "8c", 0.0858, 0.0898, 0.6481], ["P", "8c", 0.0433, 0.1052, 0.3685], ["O", "8c", 0.0988, 0.7149, 0.0493], ["O", "8c", 0.1725, 0.5631, 0.3799]], "relaxed_in": "r²SCAN+rVV10", "starting_structure": "a measured one from the Crystallography Open Database"}, "values": {"filled_shells": {"Cu 3d": {"electrons_per_atom": 9.2, "centre_eV": -1.66, "lower_mark_eV": -4.3, "upper_mark_eV": -0.3}, "H 1s": {"electrons_per_atom": 1.0, "centre_eV": -4.89, "lower_mark_eV": -9.8, "upper_mark_eV": -1.1}, "P 3p": {"electrons_per_atom": 1.9, "centre_eV": -5.73, "lower_mark_eV": -8.3, "upper_mark_eV": -3.4}, "O 2p": {"electrons_per_atom": 5.0, "centre_eV": -3.44, "lower_mark_eV": -6.7, "upper_mark_eV": -1.0}}, "shares_within_0.3_eV_of_the_valence_band_top_percent": {"Cu 3d": 54, "O 2p": 35, "H 1s": 5, "P 3p": 1, "the rest": 5}, "shares_within_0.3_eV_of_the_conduction_band_bottom_percent": {"Cu 3d": 66, "O 2p": 22, "H 1s": 3, "P 3p": 2, "the rest": 7}, "shares_of_the_highest_filled_state_percent": {"Cu 3d": 69, "O 2p": 25, "H 1s": 1, "the rest": 5}, "shares_of_the_lowest_empty_state_percent": {"Cu 3d": 67, "O 2p": 19, "P 3p": 4, "H 1s": 3, "the rest": 7}}, "ground_state": {"method": "r²SCAN+rVV10", "program": "our DFT code", "energy_above_hull_meV_per_atom": 176, "magnetic_order": "antiferromagnetic", "kind_of_order_is_decided_in_this_method": false}, "notes_on_the_results": {"notes": ["The remaining notes are on the crystal's structure and ground state.", "Its volume ends 5% smaller than in the measured structure from which it began. The calculation leaves out thermal and zero-point expansion.", "The magnetic order is undecided, since the lowest states are too close to rank with confidence.", "The gap depends on the order: in r²SCAN+rVV10 and on the same k-points, another state, with a net moment of 1.0 μB per formula unit, has a gap that is 0.11 eV narrower."]}, "run_times": {"this_property": ["Our DFT code, r²SCAN+rVV10 single point with density of states (44 atoms, 60 k-points, 396-point k-mesh for the density of states, spin-polarised): 95 s on 16 vCPUs (AMD EPYC)."]}}